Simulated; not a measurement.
{"series": "The coherent twin boundary on (1 1 1) in zinc-blende ZnSe, by free carriers", "what_changes": "the free carriers", "about": "These values are gathered from the members' own records, and the series may have further members that aren't given here. A pair of members is compared in the methods that have both. The methods disagree on it if two put it in opposite orders, each by more than any stated margin, and it's otherwise too close to tell if one is within that margin. Signs are counted likewise. A percentage is null where the mean size is within the margin. Agreement between methods doesn't show that they're right.", "quantities": [{"quantity": "the fault's energy, in mJ/m²", "methods_and_checks": [{"for": ["10×10²⁰ free electrons per cm³", "2×10²⁰ free electrons per cm³", "2×10²⁰ free holes per cm³", "10×10²⁰ free holes per cm³"], "about": "r²SCAN relaxed a member in the DFT code, with plane waves and PAW, and any other functional is a single point on that structure, scaled to its own volume but for HSE06 and TASK. The carriers have a uniform background of opposite charge in place of dopants, in the neutral crystal's lattice. The smearing weakens their binding, and a deep level can draw only on the carriers of this short cell. Against measured intrinsic, I2 and single Shockley faults in 20 semiconductors, the median error was 10% (6 mJ/m²) in r²SCAN, 11% in HSE06, 18% in PBEsol and 29% in LDA. r²SCAN missed by a factor of 1.7 to 4.6 in ZnO, where it was low, and in GaN, InN, BeO, ZnS and ZnSe, where it was high. Other stackings' energies weren't checked. The effect of strain or of carriers hasn't been checked against measurements."}, {"for": ["none"], "about": "r²SCAN relaxed a member in the DFT code, with plane waves and PAW, and any other functional is a single point on that structure, scaled to its own volume but for HSE06 and TASK. Against measured intrinsic, I2 and single Shockley faults in 20 semiconductors, the median error was 10% (6 mJ/m²) in r²SCAN, 11% in HSE06, 18% in PBEsol and 29% in LDA. r²SCAN missed by a factor of 1.7 to 4.6 in ZnO, where it was low, and in GaN, InN, BeO, ZnS and ZnSe, where it was high. Other stackings' energies weren't checked."}], "members": [{"member": "10×10²⁰ free electrons per cm³", "note": "In HSE06 the DFT code warned of excitonic_instability. That is a numerical caution on a cell with little or no gap, and not a finding.", "r2SCAN": 13.8, "HSE06": 10.6, "PBEsol": 14.1, "LDA": 15.1}, {"member": "2×10²⁰ free electrons per cm³", "note": "In HSE06 the DFT code warned of excitonic_instability. That is a numerical caution on a cell with little or no gap, and not a finding.", "r2SCAN": 10.1, "HSE06": 7.0, "PBEsol": 10.2, "LDA": 11.8}, {"member": "none", "r2SCAN": 9.2, "HSE06": 6.4, "PBEsol": 9.5, "LDA": 11.0}, {"member": "2×10²⁰ free holes per cm³", "note": "In HSE06 the DFT code warned of excitonic_instability. That is a numerical caution on a cell with little or no gap, and not a finding.", "r2SCAN": 9.3, "HSE06": 6.1, "PBEsol": 9.6, "LDA": 11.1}, {"member": "10×10²⁰ free holes per cm³", "note": "In HSE06 the DFT code warned of excitonic_instability. That is a numerical caution on a cell with little or no gap, and not a finding.", "r2SCAN": 10.0, "HSE06": 6.4, "PBEsol": 10.2, "LDA": 11.9}], "agreement": {"margin": 2.0, "all methods": {"on_each_member's_sign": {"agree": 5, "disagree": 0}, "on_each_pair's_order": {"agree": 4, "disagree": 0, "too_close_to_tell": 6}}, "HSE06 against r2SCAN": {"on_each_member's_sign": {"agree": 5, "disagree": 0}, "on_each_pair's_order": {"agree": 4, "disagree": 0, "too_close_to_tell": 6}, "mean_difference": -3.18, "mean_absolute_difference_as_percent_of_the_mean_size": 30.3, "mean_absolute_difference_in_changes_between_members_as_percent_of_their_mean_size": 17.0}, "PBEsol against r2SCAN": {"on_each_member's_sign": {"agree": 5, "disagree": 0}, "on_each_pair's_order": {"agree": 4, "disagree": 0, "too_close_to_tell": 6}, "mean_difference": 0.24, "mean_absolute_difference_as_percent_of_the_mean_size": 2.3, "mean_absolute_difference_in_changes_between_members_as_percent_of_their_mean_size": 5.0}, "LDA against r2SCAN": {"on_each_member's_sign": {"agree": 5, "disagree": 0}, "on_each_pair's_order": {"agree": 4, "disagree": 0, "too_close_to_tell": 6}, "mean_difference": 1.7, "mean_absolute_difference_as_percent_of_the_mean_size": 16.2, "mean_absolute_difference_in_changes_between_members_as_percent_of_their_mean_size": 13.0}}}]}